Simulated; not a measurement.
{"formula": "VFeBeAl", "space_group": "F-43m", "property": "Bader charges", "method": {"name": "r²SCAN, with Bader's analysis of the density", "program": "our DFT code", "known_error": "In our tests on over 100 crystals, our DFT code's and VASP's mean charges of an element differed by 0.01 e in the median, and by about 0.3 e at most, in perchlorates, where our DFT code's match a calculation with all the electrons."}, "notes": ["A Bader charge is not an oxidation state: in a salt it's usually smaller, and in an alloy it also counts how the atoms share the space.", "Our own script averages the atoms' charges, and gives any maximum of the density on a bond between two like atoms of a non-metal or metalloid to those atoms.", "The remaining notes are on the crystal's structure and ground state.", "r²SCAN puts the magnetic metals Cr, Fe and Co too low in energy beside many of their compounds, so one that has been made can seem unstable, most of all where that element is among its competing phases.", "In an intermetallic compound, boride, carbide or silicide of a transition metal, the gap in r²SCAN can be too wide as well as too narrow."], "structure": {"cell": {"a": 5.618}, "sites": [["V", "4a", 0, 0, 0], ["Fe", "4c", 0.25, 0.25, 0.25], ["Be", "4d", 0.75, 0.75, 0.75], ["Al", "4b", 0.5, 0.5, 0.5]], "relaxed_in": "r²SCAN", "starting_structure": "a calculated one from the Open Quantum Materials Database"}, "values": {"mean_charges_e": {"V": 0.73, "Fe": -2.94, "Be": 0.62, "Al": 1.59}, "mean_basin_volumes_Å3": {"V": 10.6, "Fe": 21.2, "Be": 5.9, "Al": 6.6}}, "ground_state": {"method": "r²SCAN", "program": "our DFT code", "energy_above_hull_meV_per_atom": 57, "magnetic_order": "none"}, "run_times": {"this_property": ["Our DFT code, r²SCAN single point with Bader charges (4 atoms, 1,024 k-points): 24 s on 4 vCPUs (Intel Xeon)."]}}